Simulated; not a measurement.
{"formula": "Rb4Pa3PuS12", "space_group": "Im-3m", "property": "altermagnetism and spin splitting", "method": {"name": "r²SCAN+rVV10", "program": "dft", "known_error": "Its classing of a given order agreed with a second analysis for all 137 antiferromagnets in our tests, so it is as sure as the calculated order and structure."}, "notes": ["In the calculated order, spins are opposed in half of the Pu–Pu pairs at 9.03 Å and in 2/3 at 10.43 Å. The real crystal's pattern can be another.", "The values leave out spin–orbit coupling.", "The remaining notes are on the crystal's structure and ground state.", "Few compounds of Pa have been made, so a missing competing phase is likelier than usual.", "A partly filled 5f shell has several states in r²SCAN, and a calculation can end in one that is up to 0.1 eV per atom above the lowest, with another gap and another ranking of the magnetic orders.", "The moments on plutonium are the spins alone, without the orbital moment, which opposes the spin and is usually as large or larger. The real moments on plutonium, and their order, may be quite different, or they may vanish.", "r²SCAN puts the filled 5f levels of plutonium too high and the empty ones too low, so the real gap may be much wider than r²SCAN's.", "r²SCAN+rVV10 can choose the wrong magnetic order, or give one to a crystal that really has none."], "caution": "The crystal's structure or ground state is in some doubt; see the notes after the results.", "values": {"is_altermagnet": false, "largest_spin_moment_within_a_sphere_μB": 3.47}, "structure": {"cell": {"a": 10.433}, "sites": [["Rb", "8c", 0.25, 0.25, 0.25], ["Pa", "6b", 0, 0.5, 0.5], ["Pu", "2a", 0, 0, 0], ["S", "12d", 0.25, 0, 0.5], ["S", "12e", 0.2491, 0, 0]], "relaxed_in": "r²SCAN+rVV10", "starting_structure": "a calculated one from the Alexandria database"}, "ground_state": {"method": "r²SCAN+rVV10", "program": "dft", "energy_above_hull_meV_per_atom": 56, "magnetic_order": "antiferromagnetic"}, "notes_on_the_results": {"notes": ["It isn't an altermagnet, since a translation takes one spin's atoms to the other's, which makes the two spins' bands the same at every k-point. None of the orders that were searched is one.", "The remaining notes are on the crystal's structure and ground state.", "The ground state's band edges weren't searched for again with spin–orbit coupling, so its gap with that may be too wide."]}}